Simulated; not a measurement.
{"material": "amorphous C₇₄H₁₉B₇ at 2.886 g/cm³", "nominal_atomic_percent": {"B": 7.0, "C": 74.0, "H": 19.0}, "how_its_cells_were_made": "Learned potentials (NEPs) cooled 6 melts of about 116 atoms (starting temperature 4000 K) at 8.8 to 560 K/ps, at the stated density. Of several coolings of each, the amorphous one of lowest energy was annealed by the learned potential PET-MAD. The amorphous ones were 6 from NEP89. VASP, in r²SCAN+rVV10 without spin, then relaxed each glass's atoms at 0 K. Springs hindered gas molecules from forming while it was hot. The density is an input. So fast a quench leaves far more dangling bonds than a real film has, and the composition may really crystallise or unmix.", "cells": 6, "density": {"method": "It's an input.", "g_per_cm3": 2.89}, "pressure": {"method": "The static pressure at that density, in r²SCAN+rVV10 by our DFT code.", "known_error": "It was within 1.5 GPa of VASP's in 19 films. It depends on the quench, and isn't a prediction of a deposited film's stress.", "caution": "Some of these results are doubtful; see the notes after them.", "gpa": 22.1, "notes_on_the_results": {"caution": ["At this density the quenched network is strongly compressed, so the values below aren't those of a film that is free of stress."]}}, "thermal_conductivity": {"method": "Calculated by the harmonic theory of Allen and Feldman, in r²SCAN+rVV10 without spin, by our plane-wave PAW DFT code. That relaxed each cell's atoms again at its volume, to 0.003 eV/Å, and found its force constants by perturbation theory, at 500 eV and the k-point (¼, ¼, ¼). They were interpolated to 4×4×4 wavevectors, with the long-ranged forces of the Born charges. Those forces are left out in cells 1, 2, 4, 5 and 6, where the filled and empty levels at that k-point, which may be a defect's, lie within 0.5 eV, and the levels there are smeared by 0.05 eV. A mode's diffusivity sums its couplings to the others by the heat flux, and we gave that sum's delta function a Gaussian's standard deviation of 2.9 to 3 meV, which is four spacings of the lower half of the modes. The modes have Bose–Einstein statistics, and the structure is frozen at every temperature. Anharmonicity, the long free paths of sound waves, any electrons' heat and a film's interfaces are left out.", "known_error": "It failed its check, and can read far too low. For 17 films of silicon nitride, silicon and carbon at room temperature, it gave a median 0.7 of the measured value, and 0.4 to 1.0 for eight in ten. It told them apart no better than one constant does. Hydrogenated silicon came out at a third of the measured value, and a bulk diamond-like carbon at under a tenth. Three carbon films read 0.8 to 1.5 at room temperature, and 0.4 to 0.9 at 100 K.", "numerical_tests": "In tests on ten networks' cells, more k-points moved the value at 300 K by 1% or less, and the Born charges' forces by up to 3%. Twice the atoms raised silicon's by 11%. VASP's force constants, with our own sum, agreed within about 1% in one cell.", "cautions": ["Some of these results are doubtful; see the notes after them."], "at_300_k_w_per_m_k": 2.07, "its_standard_error_over_the_cells": 0.04, "by_cell_at_300_k_w_per_m_k": {"1": 1.98, "2": 2.04, "3": 2.15, "4": 2.1, "5": 2.2, "6": 1.94}, "thermal_diffusivity_at_300_k_mm2_per_s": 1.01, "by_temperature_w_per_m_k": {"100 K": 0.455, "150 K": 0.878, "200 K": 1.31, "250 K": 1.72, "300 K": 2.07, "400 K": 2.61, "500 K": 2.97, "600 K": 3.22}, "notes_on_the_results": {"cautions": ["In every cell, halving or doubling the Gaussian changes the value at 300 K by 13 to 18%.", "In every cell, halving or doubling the Gaussian changes the value at 100 K by 41 to 51%."]}}, "minimum_thermal_conductivity": {"method": "Cahill and Pohl's formula, for comparison, with the speeds of sound from Voigt's averages of VASP's r²SCAN+rVV10 elastic constants. For those a learned potential proposed how the ions follow a strain.", "known_error": "For 17 films, the value at 300 K was a median 0.75 of the measured one, and 0.55 to 1.5 for eight in ten. It told them apart no better than one constant does.", "longitudinal_and_transverse_speeds_km_per_s": [15.2, 9.18], "at_300_k_w_per_m_k": 1.9, "at_high_temperature_w_per_m_k": 5.9}, "thermodynamics": {"method": "Our harmonic sums over the same r²SCAN+rVV10 modes of our DFT code, at constant volume.", "known_error": "They weren't checked against measurements. They leave out anharmonicity, expansion, the glass transition and the configurational entropy.", "heat_capacity_j_per_g_k": {"100 K": 0.0649, "150 K": 0.182, "200 K": 0.34, "250 K": 0.521, "300 K": 0.708, "400 K": 1.06, "500 K": 1.35, "600 K": 1.57}, "vibrational_entropy_at_300_k_j_per_k_and_mole_of_atoms": 3.42, "zero_point_energy_mev_per_atom": 201.0}, "vibrations": {"method": "Our sums over the same harmonic r²SCAN+rVV10 modes and Allen–Feldman diffusivities of our DFT code, with the cells pooled. A participation ratio is 1 where all atoms share a mode's energy equally.", "known_error": "They weren't checked against measurements. In four cells of various glasses, VASP's wavenumbers agreed within about 5 cm⁻¹ (root mean square). So small a cell describes the lowest band poorly, and overstates a localised mode's participation ratio.", "columns": ["per cent of the modes", "their mean diffusivity in mm²/s", "per cent of the conductivity at 300 K", "their mean participation ratio at Γ", "per cent of the infrared intensity at Γ, by the Born charges of cell 3"], "by_wavenumber_per_cm": {"0 to 200": [0.7, 5.668, 13.6, 0.09, 0.0], "200 to 400": [6.3, 1.621, 30.1, 0.4, 11.3], "400 to 600": [12.3, 0.977, 26.8, 0.44, 9.5], "600 to 800": [15.0, 0.804, 18.2, 0.46, 10.2], "800 to 1000": [14.2, 0.586, 7.8, 0.43, 9.8], "1000 to 1200": [18.5, 0.289, 2.8, 0.38, 17.6], "1200 to 1400": [17.9, 0.124, 0.7, 0.26, 18.5], "1400 to 1600": [7.3, 0.038, 0.0, 0.08, 4.8], "1600 to 1800": [1.6, 0.011, 0.0, 0.03, 0.1], "2200 to 2400": [0.1, 0.0, 0.0, 0.01, 0.4], "2400 to 2600": [0.1, 0.0, 0.0, 0.01, 1.4], "2600 to 2800": [0.5, 0.001, 0.0, 0.01, 7.0], "2800 to 3000": [0.6, 0.003, 0.0, 0.01, 4.1], "3000 to 3200": [3.0, 0.001, 0.0, 0.01, 2.8], "3200 to 3400": [1.8, 0.002, 0.0, 0.01, 2.6], "3400 to 3600": [0.1, 0.0, 0.0, 0.01, 0.0]}}, "run_times": ["r²SCAN+rVV10 relaxation, perturbation theory and Allen–Feldman sums in our DFT code, 5 runs (115 to 116 atoms): 303 to 425 s each on 16 vCPUs (AMD EPYC).", "r²SCAN+rVV10 relaxation, perturbation theory with a field and Allen–Feldman sums in our DFT code (115 atoms): 430 s on 16 vCPUs (AMD EPYC)."]}